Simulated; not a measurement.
{"formula": "NiPd3Sb12", "space_group": "R-3", "property": "relaxed structure and formation energy", "method": {"name": "r²SCAN+rVV10", "program": "dft"}, "notes": ["A learned potential took the relaxation's first steps, and DFT finished it. No distortion of lower symmetry was looked for, except any that an order of spins or orbitals brings, so the crystal may be unstable against one.", "The values with spin–orbit coupling rest on a further run, with no atom moved. All the others leave it out.", "The hull is built from a list of measured and predicted phases of these elements, in the same method. Most of those were relaxed by a learned potential and then loosely by DFT, which in a few left the potential's cell as it was.", "In our tests the cohesive energies of 22 transition metals missed by 0.4 eV per atom on average, and a compound carries its elements' errors in proportion.", "The states at the Fermi level are averaged over about 0.1 eV.", "A label such as Sb1 counts that element's sites, in the structure's order.", "Our list of phases has no other structure of this formula, so none was compared."], "values": {"formation_energy_eV_per_atom": -0.204, "energy_above_hull_meV_per_atom": 33, "cohesive_energy_eV_per_atom": 3.44, "band_gap_eV": 0.0, "states_at_fermi_level_per_eV_per_atom": 0.56, "unenhanced_sommerfeld_coefficient_mJ_per_K2_per_mol_of_atoms": 1.31, "density_g_per_cm3": 7.4, "volume_Å3_per_atom": 25.81, "magnetic_order": "none", "formation_energy_with_spin_orbit_eV_per_atom": -0.2, "band_gap_with_spin_orbit_eV": 0.0, "states_at_fermi_level_with_spin_orbit_per_eV_per_atom": 0.56, "dimensions_of_bonding": 3, "is_polar": false, "nearest_neighbours_Å": {"Ni–Sb": 2.58, "Pd–Sb": 2.67}, "neighbours": {"Ni": "6 Sb at 2.58 Å [octahedron, angles 84 to 96°]", "Pd": "6 Sb (2 at 2.67, 2 at 2.68 and 2 at 2.70 Å) [octahedron, angles 83 to 97°]", "Sb1": "1 Ni at 2.58 Å, 1 Pd at 2.70 Å and 2 Sb at 2.91 and 2.94 Å", "Sb2": "2 Pd at 2.67 and 2.68 Å and 2 Sb at 2.91 and 2.94 Å"}, "lowest_mixture_of_other_formulas": [{"formula": "PdSb2", "space_group": "Pa-3", "share_of_atoms": 0.562, "formation_energy_eV_per_atom": -0.353, "structure_is_from": "the Materials Project"}, {"formula": "Sb", "share_of_atoms": 0.25}, {"formula": "NiSb2", "space_group": "Pnnm", "share_of_atoms": 0.188, "formation_energy_eV_per_atom": -0.207, "structure_is_from": "the Materials Project"}], "energy_above_that_mixture_meV_per_atom": 33}, "structure": {"cell": {"a": 13.256, "c": 8.141}, "sites": [["Ni", "3a", 0, 0, 0], ["Pd", "9e", 0.5, 0, 0], ["Sb", "18f", 0.0112, 0.1717, 0.8361], ["Sb", "18f", 0.0511, 0.6019, 0.2954]], "relaxed_in": "r²SCAN+rVV10", "before_relaxation": {"source": "a guess, made by putting other elements into another crystal's structure, and relaxing or resizing it with learned potentials", "space_group": "R-3", "cell": {"a": 13.328, "c": 8.177}, "sites": [["Ni", "3a", 0, 0, 0], ["Pd", "9e", 0.5, 0, 0], ["Sb", "18f", 0.0114, 0.1719, 0.8359], ["Sb", "18f", 0.0521, 0.6025, 0.2951]]}}, "notes_on_the_results": {"notes": ["The formation energy is relative to ferromagnetic fcc Ni, fcc Pd (ferromagnetic in r²SCAN+rVV10, unlike the real metal; the moments lower that metal by about 10 meV per Pd atom) and rhombohedral Sb.", "The relaxed crystal is itself among the listed phases, one built by analogy with a form of Co₃NiSb₁₂.", "No lower state came from starting with parallel or opposed spins."], "on_the_method": {"known_error": "On compounds with a large volume per atom in our tests, it missed measured formation enthalpies by 0.06 eV per atom and volumes by 1.7% on average. Its competing phases and elements may have used any of our builds. Put on one zero, their energies agreed within 0.13 meV per atom in nine of ten, but about one magnetic run in fifty ended in another state."}}, "run_times": {"relaxation_and_ground_state": ["The learned potential PET-OMat, first guess at the structure, which DFT may not use (16 atoms): 10 s on 4 vCPUs (AMD EPYC).", "r²SCAN+rVV10 single point (16 atoms, 3×3×3 k-mesh, spin-polarised): 20 s on 4 vCPUs (AMD EPYC).", "r²SCAN+rVV10 single point, 8 runs: from 6 s (16 atoms, 108 k-points, light settings) to 68 s (32 atoms, 64 k-points, spin-polarised, light settings) on 16 vCPUs (AMD EPYC), summing to 2.5 min.", "r²SCAN+rVV10 relaxation (16 atoms, 5×5×5 k-mesh, 6 steps): 16 s on 16 vCPUs (AMD EPYC).", "r²SCAN+rVV10 single point with band energies (16 atoms, 5×5×5 k-mesh, bands at 90 k-points): 20 s on 16 vCPUs (AMD EPYC).", "r²SCAN+rVV10 single point with density of states (16 atoms, 54 k-points, 432-point k-mesh for the density of states): 17 s on 16 vCPUs (AMD EPYC).", "r²SCAN+rVV10+SOC single point with density of states (16 atoms, 54 k-points, 432-point k-mesh for the density of states): 44 s on 16 vCPUs (AMD EPYC).", "Together these used 68 vCPU-minutes."]}}